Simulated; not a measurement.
{"formula": "Na2CeSnCl8", "space_group": "P2/m", "property": "band gap", "method": {"name": "HSE06, without phonons or spin–orbit coupling", "program": "dft", "known_error": "We have no test on such magnets, and in our tests on 44 magnetic insulators of 3d metals HSE06 missed the measured gap by 0.7 eV on average."}, "notes": ["The least direct gap is taken within one spin.", "HSE06 with spin–orbit coupling isn't set up here for magnets.", "Spin–orbit coupling, which is left out, splits a partly filled f shell, and may change this gap markedly.", "Coordinates of k are in the reciprocal axes of the conventional cell.", "The remaining notes are on the crystal's structure and ground state.", "r²SCAN leaves the 4f electron of trivalent Ce at the Fermi level, which can make an insulator a metal. A partly filled 4f shell has several states in r²SCAN, and a calculation can end in one that is up to 0.1 eV per atom above the lowest.", "Without a U, r²SCAN+rVV10 can turn an insulating oxide or halide with moments into a metal.", "r²SCAN+rVV10 can give a metal moments that are too large, or that the real one lacks, and can choose the wrong order."], "caution": "Some of these results are doubtful; see the notes after them.", "structure": {"cell": {"a": 6.168, "b": 8.34, "c": 6.407, "beta": 92.35}, "sites": [["Na", "2i", 0, 0.2538, 0], ["Ce", "1g", 0.5, 0, 0.5], ["Sn", "1h", 0.5, 0.5, 0.5], ["Cl", "2m", 0.2385, 0, 0.1578], ["Cl", "2n", 0.2433, 0.5, 0.1706], ["Cl", "4o", 0.2678, 0.2541, 0.6546]], "relaxed_in": "r²SCAN+rVV10", "starting_structure": "a calculated one from the Alexandria database"}, "values": {"band_gap_eV": 0.39, "gap_type": "between opposite spins", "valence_top_at": "zone-boundary point k = (0.5, 0.5, 0)", "conduction_bottom_at": "Γ", "least_direct_gap_eV": 2.44, "least_direct_gap_at": "Γ", "band_gap_with_spin_orbit_eV": null, "sizes_of_the_largest_moments_within_atomic_spheres_μB": {"Ce": 0.98, "Sn": 0.25, "Cl": 0.14}}, "ground_state": {"method": "r²SCAN+rVV10", "program": "dft", "energy_above_hull_meV_per_atom": 108, "band_gap_eV": 0.0, "band_gap_with_spin_orbit_eV": 0.0, "magnetic_order": "ferromagnetic"}, "notes_on_the_results": {"notes": ["The valence top is in the majority spin, and the conduction bottom in the other.", "HSE06's state is the lower of two that were found with the d or f orbitals filled differently, by 12 meV per atom.", "HSE06's run for the gap ends with other moments than the ground state's: the net moment per formula unit goes from 1.49 to 2.00 μB.", "The remaining notes are on the crystal's structure and ground state.", "The ground state's Fermi level lies about 0.4 eV below a gap of about 0.5 eV, with 1 hole between them for every 12 atoms.", "Spin–orbit coupling takes the ground state's density of states at the Fermi level from 0.59 to 0.16 per eV per atom. So large a change may come from a sharp peak, and is then unreliable."]}, "run_times": {"this_property": ["HSE06 single point with band energies (12 atoms, 54 k-points, bands at 14 k-points, spin-polarised): 19 min on 16 vCPUs (Intel Xeon).", "HSE06 single point with band energies, 2 runs (12 atoms, 54 k-points, spin-polarised): 5.2 min (bands at 14 k-points) and 7.5 min (bands at 7 k-points) on 32 vCPUs (Intel Xeon).", "PBEsol+U single point, with its SCF unconverged (12 atoms, 8 k-points, spin-polarised): 78 s on 4 vCPUs (Intel Xeon).", "PBEsol+U single point, 2 runs (12 atoms, 8 k-points, spin-polarised): 24 to 48 s each on 4 vCPUs (Intel Xeon).", "PBEsol+U search for the lowest filling of the orbitals (12 atoms, 8 k-points, spin-polarised, light settings): 67 s on 4 vCPUs (Intel Xeon).", "Together these used 12 vCPU-hours."]}}